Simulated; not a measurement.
{"series": "on several surfaces: first SiMe₃(NMe₂) binds at X–H and loses NMe₂ as HNMe₂; and in this step AlMe₃ monomer displaces the grafted silyl group, which leaves with Me", "what_changes": "the surface", "about": "These values are gathered from the members' own records, and the series may have further members that aren't given here. A pair of members is compared in the methods that have both. The methods disagree on it if two put it in opposite orders, each by more than any stated margin, and it's otherwise too close to tell if one is within that margin. Signs are counted likewise. A percentage is null where the mean size is within the margin. Agreement between methods doesn't show that they're right.", "quantities": [{"quantity": "the adsorption energy, in eV", "methods_and_checks": ["Plane-wave PAW DFT on slabs in the DFT code, with no zero-point terms. A learned potential proposed the structures, r²SCAN+rVV10 converged them, and any other method is a single point on those. This sort of step hasn't been checked against measurements. Where 17 of our saddles' energies from the gas were set against experiments, mostly for small molecules on silicon and metals, r²SCAN+rVV10 was off by 0.38 eV on average (70% of their mean size), and too low in 16. On the same structures the error was 0.30 eV (55%) in rev-vdW-DF2, 0.28 eV (51%) in RPBE. RPBE has no dispersion term, so can put a state that dispersion binds, as it does a large adsorbed molecule, far too high. The methods' agreement is therefore also counted without it."], "members": [{"member": "hydroxylated α-Al₂O₃(0001), with 15.3 bridging OH per nm²", "note": "Its own record lists a doubt.", "r²SCAN+rVV10": -0.67, "HSE06-D3(BJ)": -0.73, "rev-vdW-DF2": -0.47, "RPBE": 0.9, "ωB97M-V": -0.67}, {"member": "α-cristobalite SiO₂(101) with 4.9 single silanols per nm²", "r²SCAN+rVV10": -1.19, "HSE06-D3(BJ)": -1.23, "rev-vdW-DF2": -1.01, "RPBE": -0.1, "ωB97M-V": -1.18}], "agreement": {"margin": 0.03, "all methods but RPBE": {"on_each_member's_sign": {"agree": 2, "disagree": 0}, "on_each_pair's_order": {"agree": 1, "disagree": 0}}, "all methods": {"on_each_member's_sign": {"agree": 1, "disagree": 1}, "on_each_pair's_order": {"agree": 1, "disagree": 0}}, "HSE06-D3(BJ) against r²SCAN+rVV10": {"on_each_member's_sign": {"agree": 2, "disagree": 0}, "on_each_pair's_order": {"agree": 1, "disagree": 0}, "mean_difference": -0.05, "mean_absolute_difference_as_percent_of_the_mean_size": 5.4, "mean_absolute_difference_in_changes_between_members_as_percent_of_their_mean_size": 3.8}, "rev-vdW-DF2 against r²SCAN+rVV10": {"on_each_member's_sign": {"agree": 2, "disagree": 0}, "on_each_pair's_order": {"agree": 1, "disagree": 0}, "mean_difference": 0.19, "mean_absolute_difference_as_percent_of_the_mean_size": 20.4, "mean_absolute_difference_in_changes_between_members_as_percent_of_their_mean_size": 3.8}, "ωB97M-V against r²SCAN+rVV10": {"on_each_member's_sign": {"agree": 2, "disagree": 0}, "on_each_pair's_order": {"agree": 1, "disagree": 0}, "mean_difference": 0.005, "mean_absolute_difference_as_percent_of_the_mean_size": 0.5, "mean_absolute_difference_in_changes_between_members_as_percent_of_their_mean_size": 1.9}, "RPBE against r²SCAN+rVV10": {"on_each_member's_sign": {"agree": 1, "disagree": 1}, "on_each_pair's_order": {"agree": 1, "disagree": 0}, "mean_difference": 1.33, "mean_absolute_difference_as_percent_of_the_mean_size": 143.0, "mean_absolute_difference_in_changes_between_members_as_percent_of_their_mean_size": 92.3}}}, {"quantity": "the reaction energy, in eV", "methods_and_checks": ["Plane-wave PAW DFT on slabs in the DFT code, with no zero-point terms. A learned potential proposed the structures, r²SCAN+rVV10 converged them, and any other method is a single point on those. This sort of step hasn't been checked against measurements. Where 17 of our saddles' energies from the gas were set against experiments, mostly for small molecules on silicon and metals, r²SCAN+rVV10 was off by 0.38 eV on average (70% of their mean size), and too low in 16. On the same structures the error was 0.30 eV (55%) in rev-vdW-DF2, 0.28 eV (51%) in RPBE. RPBE has no dispersion term, so can put a state that dispersion binds, as it does a large adsorbed molecule, far too high. The methods' agreement is therefore also counted without it."], "members": [{"member": "hydroxylated α-Al₂O₃(0001), with 15.3 bridging OH per nm²", "note": "Its own record lists a doubt.", "r²SCAN+rVV10": -1.39, "HSE06-D3(BJ)": -1.41, "rev-vdW-DF2": -1.34, "RPBE": -1.53, "ωB97M-V": -1.3}, {"member": "α-cristobalite SiO₂(101) with 4.9 single silanols per nm²", "r²SCAN+rVV10": -1.14, "HSE06-D3(BJ)": -1.02, "rev-vdW-DF2": -1.01, "RPBE": -0.89, "ωB97M-V": -1.07}], "agreement": {"margin": 0.03, "all methods but RPBE": {"on_each_member's_sign": {"agree": 2, "disagree": 0}, "on_each_pair's_order": {"agree": 1, "disagree": 0}}, "all methods": {"on_each_member's_sign": {"agree": 2, "disagree": 0}, "on_each_pair's_order": {"agree": 1, "disagree": 0}}, "HSE06-D3(BJ) against r²SCAN+rVV10": {"on_each_member's_sign": {"agree": 2, "disagree": 0}, "on_each_pair's_order": {"agree": 1, "disagree": 0}, "mean_difference": 0.05, "mean_absolute_difference_as_percent_of_the_mean_size": 5.5, "mean_absolute_difference_in_changes_between_members_as_percent_of_their_mean_size": 56.0}, "rev-vdW-DF2 against r²SCAN+rVV10": {"on_each_member's_sign": {"agree": 2, "disagree": 0}, "on_each_pair's_order": {"agree": 1, "disagree": 0}, "mean_difference": 0.09, "mean_absolute_difference_as_percent_of_the_mean_size": 7.1, "mean_absolute_difference_in_changes_between_members_as_percent_of_their_mean_size": 32.0}, "ωB97M-V against r²SCAN+rVV10": {"on_each_member's_sign": {"agree": 2, "disagree": 0}, "on_each_pair's_order": {"agree": 1, "disagree": 0}, "mean_difference": 0.08, "mean_absolute_difference_as_percent_of_the_mean_size": 6.3, "mean_absolute_difference_in_changes_between_members_as_percent_of_their_mean_size": 8.0}, "RPBE against r²SCAN+rVV10": {"on_each_member's_sign": {"agree": 2, "disagree": 0}, "on_each_pair's_order": {"agree": 1, "disagree": 0}, "mean_difference": 0.055, "mean_absolute_difference_as_percent_of_the_mean_size": 15.4, "mean_absolute_difference_in_changes_between_members_as_percent_of_their_mean_size": 156.0}}}]}